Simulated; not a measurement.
{"formula": "Y6Sb2AsTe3", "space_group": "C2/m", "property": "Bader charges", "method": {"name": "r²SCAN+rVV10, with Bader's analysis of the density", "program": "our DFT code", "known_error": "In our tests on over 100 crystals, our DFT code's and VASP's mean charges of an element differed by 0.01 e in the median, and by about 0.3 e at most, in perchlorates, where our DFT code's match a calculation with all the electrons."}, "notes": ["A Bader charge is not an oxidation state: in a salt it's usually smaller, and in an alloy it also counts how the atoms share the space.", "Our own script averages the atoms' charges, and gives any maximum of the density on a bond between two like atoms of a non-metal or metalloid to those atoms.", "Electrons between the atoms, as in an electride, count as an atom's unless the density has a maximum there.", "The values leave out spin–orbit coupling."], "structure": {"cell": {"a": 18.896, "b": 4.295, "c": 8.672, "beta": 103.69}, "sites": [["Y", "4i", 0.1543, 0, 0.0823], ["Y", "4i", 0.1676, 0, 0.5763], ["Y", "4i", 0.4991, 0, 0.7763], ["Sb", "4i", 0.3336, 0, 0.6679], ["As", "2a", 0, 0, 0], ["Te", "2c", 0, 0, 0.5], ["Te", "4i", 0.3303, 0, 0.1652]], "relaxed_in": "r²SCAN+rVV10", "starting_structure": "a calculated one from the Alexandria database"}, "values": {"mean_charges_e": {"Y": 1.71, "Sb": -1.87, "As": -2.08, "Te": -1.47}, "mean_basin_volumes_Å3": {"Y": 16.8, "Sb": 40.9, "As": 35.1, "Te": 41.3}}, "ground_state": {"method": "r²SCAN+rVV10", "program": "our DFT code", "energy_above_hull_meV_per_atom": 10, "magnetic_order": "none"}, "run_times": {"this_property": ["Our DFT code, r²SCAN+rVV10 single point with Bader charges (12 atoms, 288 k-points): 24 s on 16 vCPUs (AMD EPYC)."]}}